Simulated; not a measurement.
{"formula": "Au2P2S6", "space_group": "C2/m", "property": "Bader charges", "method": {"name": "r²SCAN+rVV10, with Bader's analysis of the density", "program": "our DFT code", "known_error": "In our tests on over 100 crystals, our DFT code's and VASP's mean charges of an element differed by 0.01 e in the median, and by about 0.3 e at most, in perchlorates, where our DFT code's match a calculation with all the electrons."}, "notes": ["Sites are numbered by element in the order of the structure's list, and are given only where an element's atoms differ by 0.05 e or more.", "A Bader charge is not an oxidation state: in a salt it's usually smaller, and in an alloy it also counts how the atoms share the space.", "Our own script averages the atoms' charges, and gives any maximum of the density on a bond between two like atoms of a non-metal or metalloid to those atoms.", "Electrons between the atoms, as in an electride, count as an atom's unless the density has a maximum there.", "The values leave out spin–orbit coupling."], "caution": "The crystal's structure or ground state is in some doubt; see the notes after the results.", "values": {"mean_charges_e": {"Au": 0.35, "P": 1.46, "S": -0.6}, "charges_of_unlike_sites_e": {"S1": -0.46, "S2": -0.67}, "mean_basin_volumes_Å3": {"Au": 20.1, "P": 10.7, "S": 25.9}}, "structure": {"cell": {"a": 6.427, "b": 10.285, "c": 7.199, "beta": 114.42}, "sites": [["Au", "4g", 0, 0.1827, 0], ["P", "4i", 0.4599, 0, 0.8314], ["S", "4i", 0.2375, 0, 0.2117], ["S", "8j", 0.2155, 0.3366, 0.2775]], "relaxed_in": "r²SCAN+rVV10", "starting_structure": "a calculated one from the Open Quantum Materials Database"}, "ground_state": {"method": "r²SCAN+rVV10", "program": "our DFT code", "energy_above_hull_meV_per_atom": 38, "magnetic_order": "none"}, "notes_on_the_results": {"notes": ["The remaining notes are on the crystal's structure and ground state.", "The ground state's bands, in r²SCAN+rVV10, touch or overlap only slightly, and that functional can close a real gap."]}, "run_times": {"this_property": ["Our DFT code, r²SCAN+rVV10 single point with Bader charges (10 atoms, 448 k-points): 13 s on 16 vCPUs (AMD EPYC)."]}}